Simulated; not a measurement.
{"formula": "ScRuP", "space_group": "Pnma", "property": "optical response and colour of a metal", "method": {"name": "r²SCAN", "program": "dft", "known_error": "In our tests on 21 metals, its reflectance near 633 nm missed the measured one by 4 percentage points in the median, but by 19 to 28 in copper, TiN and AuAl₂, and in an earlier test by 38 in VN."}, "notes": ["The spectrum is that of independent particles, without local fields or spin–orbit coupling. The free electrons' damping isn't calculated, but taken as 0.1 eV. The transitions between bands are smeared by 0.1 eV, and their lifetimes, which would smooth peaks and dips, are left out.", "A reflectance is a flat surface's at normal incidence, and the colour is that of its mirror reflection in daylight. They and ε are means over polarisations. The film is free-standing and has that mean ε, and the sunlight is AM1.5G. The sphere is far smaller than the wavelength, and a value for a range is a mean over photon energy.", "The lowest plasmon is taken as the first energy at which ε₁ rises through zero with an ε₂ under 2, or under 5 if that zero is sharp. The strongest peak of energy loss can lie far higher. Over 8 eV ε₁ often grazes zero, so the plasmon can be many eV wide, and another zero could have counted. Its energy hasn't been tested against measurement."], "structure": {"cell": {"a": 6.358, "b": 3.913, "c": 7.255}, "sites": [["Sc", "4c", 0.0192, 0.25, 0.1826], ["Ru", "4c", 0.1532, 0.25, 0.5617], ["P", "4c", 0.2831, 0.25, 0.8779]], "relaxed_in": "r²SCAN", "starting_structure": "a calculated one from the Open Quantum Materials Database"}, "values": {"unscreened_plasma_energy_of_free_electrons_eV": 2.3, "least_unscreened_plasma_energy_over_polarisations_eV": 2.04, "polarisation_of_plasmon_and_onset": "along b", "lowest_plasmon_eV": 20.23, "interband_onset_eV": null, "reflectance_percent": {"450 nm": 47, "550 nm": 45, "633 nm": 48, "650 nm": 48}, "permittivity_at_633_nm": {"ε1": 8.2, "ε2": 20}, "interband_ε2": {"0.5 eV": 17, "0.75 eV": 23, "1 eV": 32, "1.25 eV": 23, "1.5 eV": 25, "2 eV": 20, "3 eV": 16, "5 eV": 11}, "colour_CIELAB": {"L*": 74, "a*": 3, "b*": 0, "C*": 3}, "sunlight_absorbed_by_an_opaque_piece_percent": 50, "daylight_through_a_10_nm_film_percent": 25, "width_of_hyperbolic_range_eV": 0.0, "absorption_of_a_small_sphere_in_water_um2_per_um3": {"400 to 700 nm": 12, "700 to 1350 nm": 4.3}, "mean_interband_ε2_from_800_to_2500_nm": 25}, "ground_state": {"method": "r²SCAN", "program": "dft", "energy_above_hull_meV_per_atom": 57, "magnetic_order": "none"}, "notes_on_the_results": {"notes": ["The free electrons' plasma energy is 2.30 eV (2.3 along a, 2.6 along b and 2.0 along c). The plasmon is given for light polarised along b, where the crystal conducts best. That polarisation's ε₁ first rises through zero at 0.41 eV, but with an ε₂ of 25 that is too damped to count as a plasmon. The lowest zero that is sharp, or has little loss, is the plasmon at 20.23 eV.", "Up to 8 eV, the mean ε₂ of the transitions between bands has a local peak of 32 at 1.0 eV. For light polarised along b, the ε₂ of the transitions between bands is already over 1 at 0.3 eV, the lowest energy that is looked at, so no onset is given. A clear window, in which it stays under 1 just above the plasmon, is looked for only where the plasmon lies under 5 eV.", "At 633 nm, by axis, ε is 2.1 + 18i along a, 8.4 + 12i along b and 14 + 29i along c. Depending on the polarisation, it reflects 50% along a, 40% along b and 55% along c, a contrast of 15 points.", "The absorption of a small sphere of it in water has no strong, clear peak between 0.5 and 5 eV, but rises to 42 μm² per μm³ by 5 eV. The sphere's plasmon needs ε₁ near −3.5 and a small ε₂.", "From 6.16 eV to 6.83 eV, ε₁ is negative for one polarisation and positive for another, and that is the widest of several such stretches. But to count as hyperbolic it has to be larger in size than ε₂ in both, and no such range is 0.05 eV wide. Within that stretch it comes nearest at 6.77 eV, where ε is 0.33 + 5.6i along a, −0.38 + 5.8i along b and 0.27 + 6.9i along c.", "The remaining notes are on the crystal's structure and ground state.", "The crystal lies 57 meV per atom above another structure of this formula, one from the Materials Project in space group P-62m."]}, "run_times": {"this_property": ["r²SCAN single point with independent-particle optics (12 atoms, 320 k-points, 160-point k-mesh for the optics, 162 bands, k·p interpolation between the k-points): 2.9 min on 4 vCPUs (Intel Xeon)."]}}